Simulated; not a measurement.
{"formula": "BeSiN2", "space_group": "I-42d", "property": "point defect", "of": {"defect": "interstitial H"}, "method": {"name": "r²SCAN supercell at one k-point, searched from several starting structures in PBEsol, corrected for its size, and set against HSE06's band edges", "program": "VASP 6.6.1, with our DFT code for the band edges and the permittivity, and pydefect 0.10.1 for the correction", "known_error": "Hydrogen's levels were 0.07 eV from measured ones on average in eight semiconductors, though in wide gaps it came out deep where a shallow state is also seen; formation energies were 0.5 eV off for Schottky and Frenkel pairs, nearly all in halides, and a like calculation of neutral oxygen vacancies was 0.8 eV off."}, "notes": ["Charges from +1 to −1 were calculated, in a supercell of 96 atoms whose images lie 9.5 Å apart. There, at one mean-value k-point, away from Γ, VASP relaxed ten defect structures with PBEsol, and then, with r²SCAN, the best at each charge that the defect held. A relaxation stops, often at its first step in the second functional, once it is predicted to gain under 4 meV more in the first or 8 meV in the second, and that gain is counted. One that runs out of steps may have up to 50 meV left. The size correction (after Kumagai and Oba) uses a static permittivity of 8.2 to 8.4 by axis.", "Aligned by the mean electrostatic potential, HSE06's valence-band top lies 0.69 eV below r²SCAN's, and its conduction-band bottom 0.03 eV below r²SCAN's, whose gap is 4.21 eV with the supercell's settings. Unless it is said below, a deep level stays put while those edges move, so its depth changes by that edge's shift.", "Only its likeliest places were calculated, so a lower one may have been missed. Only the nearest neighbours are listed, so longer bonds may be left out. HSE06 often makes so wide a gap too narrow, by a few tenths of an eV or, in the widest, by over 2 eV, so levels may lie further from one edge or both than is given, and one just inside the true gap may be missed. The edges' error also passes into the formation energies of charged states, and of those with a shallow or localised carrier.", "The remaining notes are on the crystal's structure and ground state.", "The gap in r²SCAN is typically 20 to 30% too narrow, by our tests."], "caution": "Some of these results are doubtful; see the notes after them.", "values": {"host_band_gap_eV": 4.87, "stable_charges": [1, -1], "transition_levels": [{"charges": "+1/-1", "above_valence_band_eV": 3.75, "below_conduction_band_eV": 1.12}], "formation_energy_with_fermi_level_at_valence_band_top_eV": {"+1": -0.45, "-1": 7.05}, "formation_energy_with_fermi_level_in_mid_gap_eV": 1.98, "growth_for_these_energies": {"favours_the_defect": "most", "chemical_potentials_from_elements_at_0_K_eV": {"H": -0.71}, "in_equilibrium_with": ["H₂ gas at 1000 K and 1 bar"]}}, "structure": {"cell": {"a": 4.051, "c": 8.116}, "sites": [["Be", "4a", 0, 0, 0], ["Si", "4b", 0, 0, 0.5], ["N", "8d", 0.2558, 0.25, 0.125]], "relaxed_in": "r²SCAN", "starting_structure": "a calculated one from the Alexandria database"}, "ground_state": {"method": "r²SCAN", "program": "our DFT code", "energy_above_hull_meV_per_atom": 0, "magnetic_order": "none"}, "notes_on_the_results": {"notes": ["The level (+1/−1) takes more than one electron at once (negative U), and there the charge 0 lies 0.72 eV higher with its electron self-trapped (and its self-interaction taken out).", "At a charge of +1, it has 1 N at 1.04 Å. At a charge of −1, it has 2 Si at 1.61 Å and 2 Be at 1.71 Å.", "These further numbers aren't settled. The distortion that traps the electron costs 1.13 eV, so that its light would peak at 3.34 eV.", "With the Fermi level at the valence-band top, the formation energy is 4.02 eV at a charge of 0. By these runs that charge is never stable.", "H₂ is taken as no richer than at 1000 K and 1 bar, and all else is at 0 K. With the Fermi level less than 0.45 eV above the valence-band top its energy is below zero, so it would form until it had pushed the Fermi level back.", "Another form of this crystal is 2 meV per atom lower, so this one may be unstable to a distortion that this supercell can't hold."]}, "run_times": {"this_property": ["Our DFT code, r²SCAN single point (8 atoms, 128 k-points): 5 s on 4 vCPUs (Intel Xeon).", "Our DFT code, HSE06 single point with band energies (8 atoms, 75 k-points, bands at 1 k-point): 8 s on 16 vCPUs (Intel Xeon).", "Our DFT code, r²SCAN single point with band energies (8 atoms, 245 k-points, bands at 4 k-points): 5 s on 4 vCPUs (Intel Xeon).", "Our DFT code, r²SCAN DFPT Γ-point phonons, permittivity and Born charges with their ground state (8 atoms, 128 k-points, further k-points of its own for the field's response): 17 s on 4 vCPUs (AMD EPYC).", "pydefect, finite-size charge corrections, 13 runs: 1 to 3 s each on 4 vCPUs, summing to 29 s.", "Its runs, timed or not, include those on the perfect crystal, and any on an element, but not those behind its hull of competing phases."]}}